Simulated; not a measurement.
{"formula": "Hf2Rh2Cu2InAl", "space_group": "P-4m2", "property": "orbital make-up of the electronic states", "method": {"name": "r²SCAN, with Löwdin's projections of the states", "program": "our DFT code", "known_error": "In our tests on 61 crystals, our DFT code and VASP agreed within 0.05 eV on a centre and 1 point on a share nine times in ten, but another choice of orbitals often changes a share by 10 to 60% of itself, and typically moves a centre by 0.1 eV, or by 0.3 for an early metal's d and 0.7 for a metal's p."}, "notes": ["Our DFT code projects the states on free atoms' orbitals, made orthogonal by Löwdin's method, and our own script averages over energy, so counts and shares are approximate.", "A shell's centre is the mean energy of the middle 80% of its filled states, over all its element's atoms, and its marks are the means around their 10% and 90% points. Its count includes its share of the bonds, so a formally empty shell has one too.", "Energies are from the Fermi level, and states are counted down to −12 eV, or −17 for Hf 5d, In 5s, In 5p and Al 3p. A shell may have gaps between its marks, so its centre is a mean and needn't be a level. Weight in a distant band can pull a mark far out, and the centre too.", "Densities of states are of both spins, and are converged to about 5%, except beside narrow peaks and in dips. Those at the Fermi level are averaged over about 0.1 eV, so beside a steep edge they take in its tail.", "The rest of the states lies in shells that aren't named, such as most elements' outer s, or in no orbital, as between the atoms. Most metals' empty p shells aren't projected on, so their neighbours' counts and shares take in part of that weight.", "These states are calculated without spin–orbit coupling, which would split Hf 5d and In 5p."], "structure": {"cell": {"a": 4.453, "c": 6.386}, "sites": [["Hf", "1a", 0, 0, 0], ["Hf", "1c", 0.5, 0.5, 0.5], ["Rh", "2g", 0, 0.5, 0.266], ["Cu", "2g", 0, 0.5, 0.7351], ["In", "1b", 0.5, 0.5, 0], ["Al", "1d", 0, 0, 0.5]], "relaxed_in": "r²SCAN", "starting_structure": "a calculated one from the Open Quantum Materials Database"}, "values": {"filled_shells": {"Hf 5d": {"electrons_per_atom": 3.0, "centre_eV": -2.81, "lower_mark_eV": -5.8, "upper_mark_eV": -0.4}, "Rh 4d": {"electrons_per_atom": 8.4, "centre_eV": -2.84, "lower_mark_eV": -4.6, "upper_mark_eV": -1.3}, "Cu 3d": {"electrons_per_atom": 9.7, "centre_eV": -3.55, "lower_mark_eV": -4.3, "upper_mark_eV": -2.4}, "In 5s": {"electrons_per_atom": 1.1, "centre_eV": -6.73, "lower_mark_eV": -8.5, "upper_mark_eV": -2.2}, "In 5p": {"electrons_per_atom": 2.6, "centre_eV": -3.28, "lower_mark_eV": -6.1, "upper_mark_eV": -0.5}, "Al 3p": {"electrons_per_atom": 2.5, "centre_eV": -3.32, "lower_mark_eV": -5.9, "upper_mark_eV": -0.5}}, "states_at_the_fermi_level_per_eV_per_atom": 0.55, "mean_states_per_eV_per_atom_in_ranges_from_the_fermi_level": {"−1.5 to 0 eV": 0.53, "−0.3 to 0 eV": 0.58, "0 to 0.3 eV": 0.54, "0 to 1.5 eV": 0.32}, "shares_at_the_fermi_level_percent": {"Hf 5d": 43, "Rh 4d": 20, "Al 3p": 10, "Cu 3d": 9, "In 5p": 9, "In 5s": 1, "the rest": 8}, "states_at_the_fermi_level_per_eV_per_atom_of_its_element": {"Hf 5d": 0.94, "Rh 4d": 0.45, "Cu 3d": 0.21, "In 5s": 0.023, "In 5p": 0.4, "Al 3p": 0.42}}, "ground_state": {"method": "r²SCAN", "program": "our DFT code", "energy_above_hull_meV_per_atom": 65, "magnetic_order": "none"}, "notes_on_the_results": {"notes": ["Within 1.5 eV of the Fermi level the density of states, per eV and atom and averaged over about 0.1 eV, is highest (0.69) at −1.00 eV. It stays above half of that from −1.28 to +0.47 eV. Within 1.5 eV of the Fermi level it is lowest (0.15) at +0.70 eV."]}, "run_times": {"this_property": ["Our DFT code, r²SCAN single point with density of states (8 atoms, 384 k-points, 2,475-point k-mesh for the density of states): 22 s on 16 vCPUs (AMD EPYC)."]}}